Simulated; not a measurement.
{"formula": "Na2AgYCl6", "space_group": "R3", "property": "relaxed structure and formation energy", "method": {"name": "r²SCAN+rVV10", "program": "dft"}, "notes": ["A learned potential took the relaxation's first steps, and DFT finished it. No distortion of lower symmetry was looked for, except any that an order of spins or orbitals brings, so the crystal may be unstable against one.", "The hull is built from a list of measured and predicted phases of these elements, in the same method. Most of those were relaxed by a learned potential and then loosely by DFT, which in a few left the potential's cell as it was.", "In our tests the cohesive energies of 22 transition metals missed by 0.4 eV per atom on average, and a compound carries its elements' errors in proportion.", "A label such as Na1 counts that element's sites, in the structure's order.", "The formation energy is relative to bcc Na, fcc Ag, hcp Y (ferromagnetic in r²SCAN+rVV10, unlike the real metal; the moments lower that metal by about 40 meV per Y atom) and Cl₂ molecules.", "Our list of phases has no other structure of this formula, so none was compared.", "r²SCAN+rVV10 puts Cu's and Ag's filled d levels too high, so such a compound's gap is typically 1 to 2 eV too narrow, and can close."], "values": {"formation_energy_eV_per_atom": -2.064, "energy_above_hull_meV_per_atom": 13, "cohesive_energy_eV_per_atom": 3.83, "band_gap_eV": 4.17, "gap_is_direct": false, "least_direct_gap_eV": 4.27, "density_g_per_cm3": 3.03, "volume_Å3_per_atom": 24.99, "magnetic_order": "none", "dimensions_of_bonding": 3, "is_polar": true, "nearest_neighbours_Å": {"Y–Cl": 2.62, "Ag–Cl": 2.67, "Na–Cl": 2.72}, "neighbours": {"Na1": "6 Cl (3 at 2.72 and 3 at 2.81 Å) [NaCl₆ octahedron, angles 83 to 101°]", "Na2": "6 Cl (3 at 2.72 and 3 at 2.86 Å) [NaCl₆ octahedron, angles 77 to 105°]", "Ag": "6 Cl (3 at 2.67 and 3 at 2.87 Å) [AgCl₆ octahedron, angles 81 to 102°]", "Y": "6 Cl (3 at 2.62 and 3 at 2.66 Å) [YCl₆ octahedron, angles 84 to 95°]", "Cl1": "1 Y at 2.62 Å, 2 Na at 2.72 and 2.81 Å and 1 Ag at 2.87 Å", "Cl2": "1 Y at 2.66 Å, 1 Ag at 2.67 Å and 2 Na at 2.72 and 2.86 Å"}, "shortest_distances_of_other_pairs_Å": {"Na–Y": 3.66, "Na–Ag": 3.7}, "lowest_mixture_of_other_formulas": [{"formula": "NaYCl4", "space_group": "P-1", "share_of_atoms": 0.6, "formation_energy_eV_per_atom": -2.521, "structure_is_from": "the Materials Project"}, {"formula": "AgCl", "space_group": "Fm-3m", "share_of_atoms": 0.2, "formation_energy_eV_per_atom": -0.673, "structure_is_from": "the Materials Project"}, {"formula": "NaCl", "space_group": "Fm-3m", "share_of_atoms": 0.2, "formation_energy_eV_per_atom": -2.147, "structure_is_from": "the Materials Project"}], "energy_above_that_mixture_meV_per_atom": 13}, "structure": {"cell": {"a": 6.863, "c": 18.383}, "sites": [["Na", "3a", 0, 0, 0], ["Na", "3a", 0, 0, 0.4916], ["Ag", "3a", 0, 0, 0.2015], ["Y", "3a", 0, 0, 0.6909], ["Cl", "9b", 0.0337, 0.3417, 0.765], ["Cl", "9b", 0.0345, 0.6706, 0.266]], "relaxed_in": "r²SCAN+rVV10", "before_relaxation": {"source": "a calculated one from the Alexandria database", "space_group": "R3", "cell": {"a": 7.007, "c": 18.771}, "sites": [["Na", "3a", 0, 0, 0], ["Na", "3a", 0, 0, 0.4911], ["Ag", "3a", 0, 0, 0.2044], ["Y", "3a", 0, 0, 0.6917], ["Cl", "9b", 0.0362, 0.3383, 0.765], ["Cl", "9b", 0.0406, 0.6757, 0.268]]}}, "notes_on_the_results": {"notes": ["Through its 6 Cl, Na1 shares a face with 1 Ag, edges with 3 Y, and corners with 6 Na (Na–Cl–Na 125 to 132°) and 3 Ag. Through its 6 Cl, Na2 shares a face with 1 Y, edges with 3 Ag, and corners with 6 Na (Na–Cl–Na 125 to 132°) and 3 Y. Through its 6 Cl, Ag shares a face with 1 Na, edges with 3 Na, and corners with 3 Na and 6 Y. Through its 6 Cl, Y shares a face with 1 Na, edges with 3 Na, and corners with 3 Na and 6 Ag.", "No moments survive from a start with parallel spins.", "The band gap is indirect, from a point near k = (0, 0, 1) to the zone-boundary point k = (0, 0.5, 1). The least direct gap lies at the zone-boundary point k = (0, 0.5, 1). Here k is in the reciprocal axes of the conventional cell."], "on_the_method": {"known_error": "On compounds with a large volume per atom in our tests, it missed measured formation enthalpies by 0.06 eV per atom and volumes by 1.7% on average. Its competing phases and elements may have used any of our builds. Put on one zero, their energies agreed within 0.13 meV per atom in nine of ten, but about one magnetic run in fifty ended in another state."}}, "run_times": {"relaxation_and_ground_state": ["The learned potential PET-MAD, first guess at the structure, which DFT may not use (10 atoms): 12 s on 4 vCPUs (AMD EPYC).", "r²SCAN+rVV10 single point, 2 runs (10 atoms): 22 s (196 k-points) and 23 s (50 k-points, spin-polarised) on 4 vCPUs (Intel Xeon).", "r²SCAN+rVV10 relaxation (10 atoms, 50 k-points, 5 steps): 9 s on 16 vCPUs (Intel Xeon).", "r²SCAN+rVV10 single point with band energies, 2 runs (10 atoms, 50 k-points): 15 s (bands at 21 k-points) and 17 s (bands at 42 k-points) on 4 vCPUs (Intel Xeon).", "Together these used 8.3 vCPU-minutes."]}}